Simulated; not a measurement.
{"formula": "Cs3InAs2", "space_group": "Ibam", "property": "band gap", "method": {"name": "HSE06, without phonons or spin–orbit coupling, but for the values that name the coupling", "program": "dft", "known_error": "In our tests on 150 semiconductors to which it gave 1 to 4 eV, HSE06 missed the measured gap by 0.3 eV on average, and was up to about 1 eV too narrow in ionic ones."}, "notes": ["HSE06's band edges were sought on its k-mesh, at points where the ground state's bands lie at or near their edges, and where its own levels pointed to a narrower gap. So a place that symmetry doesn't fix is usually taken from those bands, and is only rough.", "Coordinates of k are in the reciprocal axes of the conventional cell."], "structure": {"cell": {"a": 8.377, "b": 15.709, "c": 7.182}, "sites": [["Cs", "4a", 0, 0, 0.25], ["Cs", "8j", 0.2216, 0.3238, 0], ["In", "4b", 0.5, 0, 0.25], ["As", "8j", 0.1746, 0.5929, 0]], "relaxed_in": "r²SCAN+rVV10", "starting_structure": "a calculated one, made by putting other elements into a structure from the Materials Project or the Crystallography Open Database and relaxing it with the learned potential PET-OMat"}, "values": {"band_gap_eV": 1.18, "gap_type": "indirect, but nearly direct", "valence_top_at": "near k = (0, 0.33, 0)", "conduction_bottom_at": "Γ", "least_direct_gap_eV": 1.2, "least_direct_gap_at": "Γ", "band_gap_with_spin_orbit_eV": 1.17}, "ground_state": {"method": "r²SCAN+rVV10", "program": "dft", "energy_above_hull_meV_per_atom": 3, "band_gap_eV": 0.82, "magnetic_order": "none"}, "notes_on_the_results": {"notes": ["At their nearest, the two edges' k-points lie 0.13 Å⁻¹ apart.", "The gap with spin–orbit coupling is HSE06's, less the 0.01 eV that the coupling takes from the gap in r²SCAN on this structure."]}, "run_times": {"this_property": ["HSE06 single point with band energies (12 atoms, 32 k-points, bands at 5 k-points): 64 s on 16 vCPUs (Intel Xeon).", "r²SCAN single point, 2 runs (12 atoms): 13 s (24 k-points) and 23 s (96 k-points) on 4 vCPUs (Intel Xeon).", "r²SCAN single point with band energies (12 atoms, 48 k-points, bands at 62 k-points): 8 s on 16 vCPUs (AMD EPYC).", "r²SCAN single point with band energies (12 atoms, 48 k-points, bands at 11 k-points): 26 s on 4 vCPUs (Intel Xeon).", "r²SCAN+SOC single point with band energies (12 atoms, 32 k-points, with a search for the band edges over many further k-points): 45 s on 16 vCPUs (Intel Xeon).", "Together these used 35 vCPU-minutes.", "Of these, the runs added for a study of the band edges with spin–orbit coupling (methods run: r²SCAN, r²SCAN+SOC) used 18 vCPU-minutes.", "A calculation may also rest on runs that weren't added for it."]}}